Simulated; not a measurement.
{"subject": "Diffusion of one Os adatom on Al(100)", "series": ["Adatoms on Al(100), in which the adatom changes", "Os adatoms on metals' fcc (100) faces, in which the substrate's metal changes"], "substrate": "The cell has Al₈₀ and one adatom, in 11.28 × 11.28 Å at 90°, and is 23.5 Å high. It was cut from the fcc crystal (a = 3.990 Å in r²SCAN+rVV10), with close-packed rows along x, and its lowest 32 atoms are held. The clean slab was relaxed in each semilocal method, also from one random shake, which found nothing lower by over 0.02 eV. No other reconstruction was tried, whatever the real face does.", "method": {"r²SCAN+rVV10": "Plane-wave PAW in the DFT code, with a cutoff of 570 eV (the middle of a smooth one), 3 × 3 k-points centred on Γ, Gaussian smearing of 0.15 eV extrapolated to zero, and a dipole correction. Sites and saddles were run without spin, unless a test of each found a lower magnetic state. Each site and saddle is converged to 0.03 eV/Å on DFT's own forces, and each saddle's DFT curvature along its path is negative or nearly zero, unless a doubt says otherwise. Forces had an SCF tolerance of 1e-6 eV an atom, which is looser than the default. Each energy had the default, and the program's search for lower electronic states.", "PBEsol": "Converged in the same way at its own lattice constant (+0.6%), with a cutoff of 420 eV. Its points began at r²SCAN+rVV10's, and it had no search of its own for other sites or paths.", "RPBE": "Converged in the same way at its own lattice constant (+1.9%), with a cutoff of 420 eV. Its points began at r²SCAN+rVV10's, and it had no search of its own for other sites or paths.", "search": "The learned potential PET-MAD-S v1.6.0, corrected to this case's 14 r²SCAN+rVV10 points, proposed the structures. From 4 unlike places it found 0 sites and traced 0 paths between sites. Exchange with the surface's atoms isn't covered. Every energy here is DFT's, but which sites a saddle joins, and the stability of each point in other directions, rest on that corrected potential.", "left_out": "The energies have no zero-point or thermal part, and no spin–orbit coupling. The cell is neutral, and the surface has no defects but those named."}, "known_errors": ["Against 87 measured barriers on flat faces, mostly of metals, r²SCAN+rVV10's median error is 26% (0.08 eV), more often too high than too low, which misses our mark of 20%. Between cases that share an adatom or a substrate and differ by over 0.1 eV, it has the right order in 169 of 186 pairs, with a mean error of 47% of the mean difference. The measurements have errors too, and those of different laboratories sometimes differ severalfold. On the 67 that all three have, the median errors are 25% in r²SCAN+rVV10, 26% in PBEsol and 19% in RPBE.", "Against 26 measured adsorption energies of metal atoms, nearly all on metals, r²SCAN+rVV10's median error is 26% (0.53 eV; always guessing the measured median gives 15%), and it binds too strongly in 21. That misses our mark of 10%.", "A harder search from other starts, begun on another potential, was made for 24 random cases of this sort. It changed none of 31 barriers by over 0.03 eV, and 2 more had a value in only one of the searches. Rearranged structures are only met by chance, and it met one over 0.1 eV below the usual search's lowest in 1 of those cases. In one its lowest site was 1.6 eV (20%) higher.", "In 15 random cases on flat metals, two more layers with a finer k-mesh and more vacuum changed barriers by a mean of 0.01 eV (2% of their mean size) and at most 0.03 eV, and adsorption energies by a mean of 0.04 eV (1% or less of their mean size) and at most 0.14 eV. In 1 case the larger cell gave no barrier. In one more the two cells' lowest sites were unlike structures, 2.8 eV apart.", "In 11 random cases on flat metals, a wider cell changed barriers by a mean of 0.01 eV (3% of their mean size) and at most 0.07 eV, and adsorption energies by a mean of 0.04 eV (1% of their mean size) and at most 0.11 eV. In one more the two cells' lowest sites were unlike structures, 1.1 eV apart."], "meanings": "An adsorption energy is from the clean slab and the free atom, and is negative where the atom binds. A barrier for hopping is the highest saddle on the lowest route that was found from the adatom's lowest site to a copy of it, less that site's energy. A structure counts as rearranged, and not as a site, if an atom of the slab has left its place, or if the adatom lies over 2 Å below where it would touch the slab from above (by covalent radii).", "energies_eV": {"adsorption energy in the rearranged structure": {"r²SCAN+rVV10": -8.995, "PBEsol": -10.002, "RPBE": -8.377}}, "not_found": ["r²SCAN+rVV10 has no barrier for hopping in the easiest direction, as the starts that were followed sank or reacted on the learned potential. That is no proof that DFT has no site on the surface."], "agreement_between_methods": ["They agree on the sign of each energy that more than one of them gives."], "sites_and_saddles_in_r²SCAN+rVV10": {"rearranged structure": {"place": "beneath the surface", "nearest_neighbours_A": "1 Al at 2.45, 1 Al at 2.46, 3 Al at 2.47, 1 Al at 2.48, 2 Al at 2.64, 1 Al at 2.86", "height_over_the_clean_slab's_outermost_atom_A": -1.07, "most_displaced_atom_of_the_slab": "Al, by 2.10 Å, with its neighbours 1 Os at 2.47, 1 Al at 2.58 Å", "adatom's_Hirshfeld_moment_muB": 0.0, "change_in_the_work_function_eV": -0.17, "atoms_around_the_adatom_A": "Os 0.00 0.00 0.00; Al -1.51 1.60 -1.08; Al 1.56 -1.58 -1.06; Al 0.32 2.06 1.32; Al -0.32 -2.06 1.33; Al -1.54 -1.58 -1.11; Al 1.59 1.56 -1.10; Al -2.43 0.01 1.03; Al 2.42 -0.01 1.06; Al 0.02 0.00 -2.86; Al -2.82 2.84 1.09; Al -2.85 0.00 -3.03; Al 2.87 -2.81 1.13; Al 0.04 2.88 -3.03; Al 2.90 -0.01 -3.01; Al 0.02 -2.88 -3.03"}}, "clean_surface": {"work_function_eV": {"r²SCAN+rVV10": 4.42, "PBEsol": 4.35, "RPBE": 4.24}}, "free_atom": {"moment_muB": {"r²SCAN+rVV10": 4.0, "PBEsol": 4.0, "RPBE": 4.0}}, "run_times": ["r²SCAN+rVV10 relaxation of a bulk metal in the DFT code (1 atoms): 7 s on 8 vCPUs (AMD EPYC).", "r²SCAN+rVV10 relaxation of a clean slab (80 atoms): 103 s on 16 vCPUs (AMD EPYC).", "search for sites and paths on the learned potential PET-MAD-S v1.6.0 (81 atoms): 99 s on 8 vCPUs (AMD EPYC).", "r²SCAN+rVV10 single points that steer the search in the DFT code, 2 runs (81 atoms): 15 to 17 s each on one H100.", "search for sites and paths on the learned potential PET-MAD-S v1.6.0, corrected to the DFT points so far, 3 runs (81 atoms): 66 to 851 s each on 8 vCPUs (AMD EPYC, Intel Xeon).", "r²SCAN+rVV10 points that settle a minimum, and its search for lower states, in the DFT code, 2 runs (81 atoms): 45 to 47 s each on one H100.", "r²SCAN+rVV10 points that settle a saddle, and its search for lower states, in the DFT code (81 atoms): 46 s on one H100.", "r²SCAN+rVV10 single point of a clean slab, with the search for lower states, in the DFT code (80 atoms): 445 s on 16 vCPUs (Intel Xeon).", "r²SCAN+rVV10 states of a free atom in the DFT code (1 atoms): 363 s on 8 vCPUs (AMD EPYC).", "PBEsol relaxation of a bulk metal in the DFT code (1 atoms): 5 s on 8 vCPUs (AMD EPYC).", "PBEsol relaxation of a clean slab, 2 runs (80 atoms): 9 to 56 s each on 16 vCPUs (AMD EPYC).", "PBEsol single point of a clean slab, with the search for lower states, in the DFT code (80 atoms): 77 s on 16 vCPUs (AMD EPYC).", "PBEsol states of a free atom in the DFT code (1 atoms): 23 s on 8 vCPUs (AMD EPYC).", "PBEsol points that settle a minimum, and its search for lower states, in the DFT code (81 atoms): 43 s on one H100.", "RPBE relaxation of a bulk metal in the DFT code (1 atoms): 6 s on 8 vCPUs (AMD EPYC).", "RPBE relaxation of a clean slab, 2 runs (80 atoms): 12 to 65 s each on 16 vCPUs (AMD EPYC).", "RPBE single point of a clean slab, with the search for lower states, in the DFT code (80 atoms): 87 s on 16 vCPUs (AMD EPYC).", "RPBE states of a free atom in the DFT code (1 atoms): 55 s on 8 vCPUs (AMD EPYC).", "RPBE points that settle a minimum, and its search for lower states, in the DFT code (81 atoms): 31 s on one H100."]}